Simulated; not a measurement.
{"formula": "Hf3O", "space_group": "R32", "property": "electric field gradients and quadrupole couplings", "method": {"name": "r²SCAN", "program": "dft", "known_error": "In our tests on 74 crystals, 83 quadrupole couplings of various elements lay typically 10% from the measured ones, and within 25% four times in five, though small ones can be far off."}, "notes": ["The gradients are for atoms at rest. Vzz is the tensor's principal value of largest size. A coupling is the size of eQVzz/h, for the isotope's tabulated quadrupole moment Q (Stone, IAEA, INDC(NDS)-0833, 2021). A site's number counts its element's sites in the structure's order.", "Spin–orbit coupling is left out, which can move the gradients at and beside Hf. In our tests it moved some heavy elements' by next to nothing, and Bi's in Bi₂Se₃ by over half."], "caution": "Some of these results are doubtful; see the notes after them.", "structure": {"cell": {"a": 5.57, "c": 30.594}, "sites": [["Hf", "9d", 0.3365, 0, 0], ["Hf", "9e", 0.3382, 0, 0.5], ["Hf", "18f", 0.0008, 0.6631, 0.0835], ["O", "6c", 0, 0, 0.2084], ["O", "6c", 0, 0, 0.3749]], "relaxed_in": "r²SCAN", "starting_structure": "a guess, made by putting other elements into another crystal's structure, and relaxing or resizing it with learned potentials"}, "values": {"sites": {"Hf1": {"Vzz_1e21_V_per_m2": 7.05, "asymmetry": 0.84, "isotope": "177Hf", "quadrupole_coupling_size_MHz": 575, "highest_NQR_line_MHz": 114}, "Hf2": {"Vzz_1e21_V_per_m2": -7.45, "asymmetry": 0.65, "isotope": "177Hf", "quadrupole_coupling_size_MHz": 607, "highest_NQR_line_MHz": 124}, "Hf3": {"Vzz_1e21_V_per_m2": 6.6, "asymmetry": 0.96, "isotope": "177Hf", "quadrupole_coupling_size_MHz": 538, "highest_NQR_line_MHz": 104}, "O1": {"Vzz_1e21_V_per_m2": -0.36, "asymmetry": 0.0, "Vzz_axis": "along c", "isotope": "17O", "quadrupole_coupling_size_MHz": 0.222, "highest_NQR_line_MHz": 0.066}, "O2": {"Vzz_1e21_V_per_m2": -0.49, "asymmetry": 0.0, "Vzz_axis": "along c", "isotope": "17O", "quadrupole_coupling_size_MHz": 0.301, "highest_NQR_line_MHz": 0.09}}}, "ground_state": {"method": "r²SCAN", "program": "dft", "energy_above_hull_meV_per_atom": 8, "magnetic_order": "none"}, "notes_on_the_results": {"notes": ["By Löwdin's projections, O1's p orbital along the axis of Vzz holds 1.64 electrons, and the two across it 1.63 each on average; O2's p orbital along the axis of Vzz holds 1.64 electrons, and the two across it 1.63 each on average. These counts move charge from anions to cations, so they compare only between sites with like neighbours, and to about 0.03 electron. In our tests an imbalance of under 0.2 electron followed the gradient poorly.", "At Hf1, Hf2 and Hf3, a coarser mesh of k-points may change the gradient by up to a quarter, or by 0.04 × 10²¹ V/m² where it is small.", "Where the asymmetry is near 1, Vzz's sign and axis say little."]}, "run_times": {"this_property": ["r²SCAN single point with electric field gradients, 2 runs (16 atoms): 42 s (392 k-points) and 62 s (864 k-points) on 16 vCPUs (Intel Xeon).", "r²SCAN single point (16 atoms, 392 k-points): 58 s on 16 vCPUs (Intel Xeon).", "Together these used 43 vCPU-minutes."]}}